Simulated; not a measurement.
{"reaction": "[LaF₄(H₂O)₃]⁻ + F⁻ ⇌ [LaF₅(H₂O)]²⁻ + 2 H₂O", "what": "Binding of F⁻, to give La(III) with 5 × fluoride, at a net charge of −2", "ligand": {"name": "fluoride", "as_a_neutral_molecule": "HF", "SMILES_without_its_movable_protons,_and_with_its_donors_numbered": "[F-:1]"}, "about": "An equilibrium in water at 25 °C and infinite dilution, of the sort that decides what wet etches, cleans and polishes dissolve and keep in solution. A complex here has one central atom, and is given in its lowest form found, with whatever number of bound waters that has. Ions and ligands are crossed to fill series, so many of these species would really precipitate, polymerise or react further, or form too slowly to be seen, and none of that is considered.", "series": ["Binding of F⁻, to give M(III) with 5 × fluoride, at a net charge of −2", "Binding of L, with a charge of −1, to give La(III) with 5 × L, at a net charge of −2", "Binding of F⁻, to give La(III) with n × fluoride, at a net charge of +3 − n"], "method": {"solvent": "There are two models of the water, both inside a continuum. The fuller one gives each solute 12 explicit outer waters, beyond any that are bound to its centre. The other has no outer waters. The continuum has no hydrogen bonds, and hydrates small or highly charged ions too weakly, so without outer waters a reaction that neutralises charge is often too favourable by many powers of ten.", "structures": "The learned potential OrbMol-v2, with a cheap continuum and corrections from DFT, searched the number of bound waters, the donors, the protons' places, the shape and the conformation. The lowest forms were then relaxed in B3LYP-D4 by PySCF, in C-PCM water with SMD's radii, with def2-SVP on H to F, def2-TZVP on heavier atoms (less the main groups' f functions), and diffuse functions on N, chalcogens and halogens. They were ranked by their free energy in ωB97M-V, the main method, less 8 kJ/mol for each bound water, which is our estimate of its gain from outer waters. The lowest was given outer waters, as were any close second and any likely form with one or two more bound waters, which may last only among outer ones. The lowest of those was then taken, by that method and the potential's vibrations, or by DFT's own where those were in doubt. It's used in every method. The model with no outer waters uses the form from which that cluster was begun, which needn't be its own lowest. Except under its clusters, a species is described below as it is with no outer waters.", "outer_waters": "The learned potential searched about 250 arrangements of the outer waters on that form, and B3LYP-D4 relaxed the whole of the likeliest cluster in which the solute keeps its protons and ligands. Its vibrations are from one-sided differences of DFT's forces, less the potential's estimate of their anharmonic error. A solute X has the chemical potential of X(H₂O)₁₂, less that of (H₂O)₁₂ at a twelfth of the liquid's concentration. One minimum so stands for the liquid's many arrangements. Bound waters may come off as it relaxes, which leaves more than 12 outer ones, and those further ones are subtracted at water's own chemical potential. The solute's conformation isn't searched again among the waters, so it may keep an inner hydrogen bond that they would really open. A free ligand, or an ion with only water's ligands, usually has the mean of two or three independent searches. Any CCSD(T) value with outer waters is ωB97M-V's, plus what CCSD(T) changes in the reaction without them, in which each proton is for this counted as H₃O⁺ less H₂O. There is none if a species has another form among the waters.", "free_energies": "All methods share the terms for nuclear motion: a rigid rotor with B3LYP-D4's unscaled harmonic vibrations, from differences of its forces, with Grimme's free-rotor entropy for modes under about 100 cm⁻¹. Small imaginary wavenumbers, which waters' nearly free turns often give, count as real. The terms include the spin's multiplicity and the symmetry number, which for a complex and its clusters is that of its donors on the nearest ideal polyhedron, halved if it's chiral and its ligand isn't. A linear complex has the whole molecule's, if that is larger. Other forms, conformers and orbital degeneracy aren't counted. Solutes are at 1 mol/L, and water is the pure liquid.", "stand_ins": "So it searched again, with a closed-shell element standing in for the centre, for the forms and outer waters of [LaF₄(H₂O)₃]⁻, and for the forms and outer waters of [LaF₅]²⁻. DFT relaxed both results with the real element, and the second was taken if it was clearly lower or a new form.", "energies": "Final energies are single points by PySCF, in the def2-TZVPD basis with density fitting, in SMD's continuum of water at 25 °C, with SMD18's radii for Br and I and at least 2 Å for each metal. Elements past Kr have def2's scalar-relativistic core potentials, and there is no other relativity, no spin–orbit coupling and no counterpoise correction. The second continuum is C-PCM, with 1.2 times the van der Waals radii (1.32 Å for H, and at least 2.4 Å for metals) and no surface tensions. The values in a vacuum are on the same structures. There most ions with two or more negative charges don't bind their last electrons, which only the basis holds in. ωB97M-V was repeated in def2-QZVPPD, as a check of the basis. Psi4 repeated ωB97M-V as a second code, with PCMSolver's IEF-PCM on the same spheres, in the median of five tilings. It began from PySCF's orbitals in a small basis, and took from PySCF SMD's surface tensions and any core potentials' integrals.", "water": "With outer waters, a water molecule's chemical potential is the step from (H₂O)₁₂ to (H₂O)₁₃, by the means of about 16 searches of each. Without them, it's that of one molecule in the continuum, at 55.34 mol/L.", "properties": "Charges, spins and Wiberg's bond orders are of ωB97M-V's orbitals in SMD, in intrinsic atomic orbitals that are built on the free atoms' Hartree–Fock orbitals. The frontier levels are that calculation's too, where the lowest empty one is often a diffuse state, and the dipole is about the centre of mass.", "tests": "Of 464 species that were searched again with twice the starts, 13 came out over 14 kJ/mol lower with outer waters, which is 2.5 powers of ten in a constant, and 13 as much higher. The largest fall was 25 kJ/mol. Of 925 searches of outer waters on ions that had several, 1 ended over 25 kJ/mol above their middle one, or the lower of two. Such a stray is left out, but wouldn't be noticed in a complex with a ligand, which nearly always has only one. In 189 reactions with no outer waters, ωB97M-V/def2-QZVPPD was 2.9 kJ/mol from the main method on average (4.2% of their free energies' mean size). In 189 reactions with no outer waters, ωB97M-V by Psi4 was 0.9 kJ/mol from the main method on average (1.3% of their free energies' mean size).", "runs": "The runs below include those on rival forms, whose warnings needn't apply to the forms that are used."}, "results": [{"model": "with 12 outer waters", "equation": "[LaF₄(H₂O)₃]⁻ + F⁻ ⇌ [LaF₅(H₂O)]²⁻ + 2 H₂O", "known_error": "Against 553 binding constants that were measured, or follow from measured constants, ωB97M-V's values with 12 outer waters were 2.5 powers of ten off on average (50% of their mean size), with a mean error of +1.8. The other methods' average misses were: PBE0-D3(BJ) 3.3, r²SCAN-D4 2.9, CCSD(T) 2.5 (on 131). Between like-charged cases that differ only in the ion or the ligand, the 2741 changes were off by 67% of their measured mean size, and 92% of the 1754 of a power of ten or more had the right sign. Within one oxidation state, the 2708 changes were off by 67% of their measured mean size, and 92% of the 1736 of a power of ten or more had the right sign. The check of ωB97M-V, whose marks were 2 powers of ten, 50% and 85%, was missed. For the 270 with a ligand that we class, like this one, as binding by one donor, the mean error was +0.3, with a standard deviation of 1.9. For the 12 with this case's charges, the mean error was −0.8, with a standard deviation of 2.0. For the 10 with this ion, the mean error was +0.7, with a standard deviation of 3.6. For the 44 with this ligand, the mean error was +0.1, with a standard deviation of 1.5.", "scatter": "Independent searches of one solute's outer waters scatter by about 6 kJ/mol, which here is a standard deviation of about 1.5 in the value.", "log₁₀ K of binding": {"ωB97M-V": -5.0, "PBE0-D3(BJ)": -3.3, "r²SCAN-D4": -5.6}, "agreement": "The 3 methods agree in sign, and span 2.3, or 46% of ωB97M-V's value. They share the structures and the model of the water, whose errors aren't in that spread."}, {"model": "with no outer waters", "equation": "[LaF₄(H₂O)₃]⁻ + F⁻ ⇌ [LaF₅]²⁻ + 3 H₂O", "known_error": "Against 553 binding constants that were measured, or follow from measured constants, ωB97M-V's values with no outer waters were 9.3 powers of ten off on average (185% of their mean size), with a mean error of +9.3. The other methods' average misses were: PBE0-D3(BJ) 10.0, r²SCAN-D4 10.1, LC-ωPBE-D3(BJ) 10.4, CCSD(T) 9.1 (on 188). Between like-charged cases that differ only in the ion or the ligand, the 2741 changes were off by 121% of their measured mean size, and 93% of the 1754 of a power of ten or more had the right sign. Within one oxidation state, the 2708 changes were off by 120% of their measured mean size, and 93% of the 1736 of a power of ten or more had the right sign. The check of ωB97M-V, whose marks were 2 powers of ten, 50% and 85%, was missed. For the 270 with a ligand that we class, like this one, as binding by one donor, the mean error was +6.9, with a standard deviation of 5.1. For the 12 with this case's charges, the mean error was +3.5, with a standard deviation of 5.4. For the 10 with this ion, the mean error was +6.9, with a standard deviation of 5.5. For the 44 with this ligand, the mean error was +14.4, with a standard deviation of 3.7.", "log₁₀ K of binding": {"ωB97M-V": 11.0, "PBE0-D3(BJ)": 11.3, "r²SCAN-D4": 10.1, "LC-ωPBE-D3(BJ)": 12.0}, "agreement": "The 4 methods agree in sign, and span 1.9, or 17% of ωB97M-V's value. They share the structures and the model of the water, whose errors aren't in that spread.", "in_another_continuum": {"ωB97M-V in C-PCM": 10.8}, "repeats": {"ωB97M-V": 10.98, "ωB97M-V/def2-QZVPPD": 11.35, "ωB97M-V by Psi4": 11.18}}], "free_energy's_parts_kJ_per_mol": {"ωB97M-V energy in a vacuum": 242.5, "ωB97M-V SMD solvation": -247.1, "B3LYP-D4 nuclear motion, with spin and symmetry": -58.1, "total with no outer waters": -62.7, "ωB97M-V change to the model with outer waters": 91.0, "total with 12 outer waters": 28.3}, "species": [{"species": "[LaF₄(H₂O)₃]⁻", "spin": "singlet", "coordination_number": 7, "shape": "distorted pentagonal bipyramidal", "opposite_each_other": ["F and H₂O"], "bonds_to_the_centre": [{"donor": "F", "B3LYP-D4_lengths_Å": [2.314, 2.357, 2.364, 2.376], "ωB97M-V_bond_orders": [0.5, 0.45, 0.44, 0.41]}, {"donor": "H₂O", "B3LYP-D4_lengths_Å": [2.813, 2.882, 2.916], "ωB97M-V_bond_orders": [0.17, 0.16, 0.14]}], "ωB97M-V_charges_e": {"La": 1.72, "F, on average": -0.71, "H₂O, on average": 0.04}, "most_positive_proton": {"on": "O", "ωB97M-V_charge_e": 0.416, "B3LYP-D4_bond_length_Å": 0.97}, "ωB97M-V_levels_eV": {"highest filled": -11.437, "lowest empty": 0.513}, "ωB97M-V_dipole_D": 4.35, "ωB97M-V_SMD_solvation_energy_kJ_per_mol": -324.0, "B3LYP-D4_zero_point_energy_kJ_per_mol": 199.1, "symmetry_number": 2, "searched": {"relaxations by the learned potential": 704, "constitutions ranked by DFT": 38, "forms that DFT began to relax": 24}, "other_forms": [{"form": "[LaF₄(H₂O)₂]⁻", "spin": "singlet", "shape": "octahedral", "donors": {"F": 4, "H₂O": 2}, "free_energy_above_it_with_no_outer_waters_kJ_per_mol": {"ωB97M-V": -5.4, "PBE0-D3(BJ)": -8.6, "r²SCAN-D4": -2.3, "LC-ωPBE-D3(BJ)": -10.5}}, {"form": "[LaF₄(H₂O)]⁻", "spin": "singlet", "shape": "trigonal bipyramidal", "donors": {"F": 4, "H₂O": 1}, "free_energy_above_it_with_no_outer_waters_kJ_per_mol": {"ωB97M-V": -12.9, "PBE0-D3(BJ)": -18.2, "r²SCAN-D4": -7.1, "LC-ωPBE-D3(BJ)": -21.6}}], "forms_compared_with_outer_waters": {"about": "Each is from its own search, and as DFT left it. Their free energies are by ωB97M-V and the learned potential's vibrations, and are unsure by about 10 kJ/mol. ", "forms": [{"form": "[LaF₄(H₂O)₃]⁻", "spin": "singlet", "shape": "capped octahedral", "donors": {"F": 4, "H₂O": 3}, "free_energy_kJ_per_mol": 0}, {"form": "[LaF₄(H₂O)₃]⁻", "spin": "singlet", "shape": "pentagonal bipyramidal", "donors": {"F": 4, "H₂O": 3}, "free_energy_kJ_per_mol": 16}, {"form": "[LaF₄(H₂O)]⁻", "spin": "singlet", "shape": "trigonal bipyramidal", "donors": {"F": 4, "H₂O": 1}, "free_energy_kJ_per_mol": 36}]}, "its_clusters_with_outer_waters": [{"hydrogen_bonds_given_to_the_outer_waters": 6, "hydrogen_bonds_taken_from_them": 13, "ωB97M-V_charge_on_them_e": -0.38, "B3LYP-D4_bonds_to_the_centre_Å": {"F": [2.401, 2.433, 2.436, 2.461], "H₂O": [2.658, 2.666, 2.732]}, "ωB97M-V_chemical_potential_less_that_with_no_outer_waters_kJ_per_mol": -79.1}]}, {"species": "F⁻", "spin": "singlet", "ωB97M-V_most_negative_donor's_charge_e": -1.0, "ωB97M-V_levels_eV": {"highest filled": -10.196, "lowest empty": 3.901}, "ωB97M-V_dipole_D": 0.0, "ωB97M-V_SMD_solvation_energy_kJ_per_mol": -358.7, "B3LYP-D4_zero_point_energy_kJ_per_mol": 0.0, "symmetry_number": 1, "its_clusters_with_outer_waters": [{"hydrogen_bonds_given_to_the_outer_waters": 0, "hydrogen_bonds_taken_from_them": 5, "ωB97M-V_charge_on_them_e": -0.36, "ωB97M-V_chemical_potential_less_that_with_no_outer_waters_kJ_per_mol": -73.5}, {"hydrogen_bonds_given_to_the_outer_waters": 0, "hydrogen_bonds_taken_from_them": 4, "ωB97M-V_charge_on_them_e": -0.35, "ωB97M-V_chemical_potential_less_that_with_no_outer_waters_kJ_per_mol": -68.4}, {"hydrogen_bonds_given_to_the_outer_waters": 0, "hydrogen_bonds_taken_from_them": 4, "ωB97M-V_charge_on_them_e": -0.33, "ωB97M-V_chemical_potential_less_that_with_no_outer_waters_kJ_per_mol": -70.5}]}, {"species": "[LaF₅]²⁻", "spin": "singlet", "coordination_number": 5, "shape": "trigonal bipyramidal", "bonds_to_the_centre": [{"donor": "F", "B3LYP-D4_lengths_Å": [2.338, 2.338, 2.34, 2.379, 2.38], "ωB97M-V_bond_orders": [0.47, 0.47, 0.47, 0.44, 0.44]}], "ωB97M-V_charges_e": {"La": 1.71, "F, on average": -0.74}, "ωB97M-V_levels_eV": {"highest filled": -11.024, "lowest empty": 0.728}, "ωB97M-V_dipole_D": 0.22, "ωB97M-V_SMD_solvation_energy_kJ_per_mol": -837.3, "B3LYP-D4_zero_point_energy_kJ_per_mol": 12.2, "B3LYP-D4_symmetric_stretch_of_the_bonds_to_the_centre_cm⁻¹": 362, "symmetry_number": 6, "searched": {"relaxations by the learned potential": 704, "constitutions ranked by DFT": 26, "forms that DFT began to relax": 32}, "B3LYP-D4_harmonic_wavenumbers_cm⁻¹": "17i 23 57 60 76 80 84 302 305 331 336 362", "B3LYP-D4_atoms_Å": "La 0.000 0.000 0.000; F 0.159 -1.665 -1.691; F -0.752 -1.602 1.530; F -0.198 1.690 1.665; F 2.285 0.440 -0.225; F -1.533 1.176 -1.316", "its_clusters_with_outer_waters": [{"its_form_in_this_cluster": {"form": "[LaF₅(H₂O)]²⁻", "spin": "singlet", "shape": "octahedral", "donors": {"F": 5, "H₂O": 1}}, "hydrogen_bonds_given_to_the_outer_waters": 2, "hydrogen_bonds_taken_from_them": 9, "ωB97M-V_charge_on_them_e": -0.51, "B3LYP-D4_bonds_to_the_centre_Å": {"F": [2.351, 2.39, 2.413, 2.415, 2.418], "H₂O": [2.741]}, "ωB97M-V_chemical_potential_less_that_with_no_outer_waters_kJ_per_mol": -86.0}], "the_first_cluster's_B3LYP-D4_atoms_Å": "La 0.000 0.000 0.000; F 0.044 -1.590 -1.817; F -1.874 -1.116 1.045; F 0.313 1.409 1.933; F 2.296 0.424 -0.512; F -1.041 1.648 -1.316; O 2.036 -2.693 -3.219; H 1.954 -3.638 -2.966; H 1.276 -2.256 -2.763; O -2.229 -3.773 0.833; H -2.165 -2.789 0.894; H -2.048 -4.083 1.748; O -0.732 -1.828 3.349; H -0.487 -1.011 3.845; H -1.253 -1.514 2.569; O 0.969 3.896 1.211; H 0.705 2.999 1.529; H 0.358 4.075 0.459; O 1.251 -2.012 1.377; H 0.985 -2.783 0.825; H 0.673 -2.060 2.172; O -1.569 -4.416 3.512; H -1.214 -3.500 3.609; H -0.789 -4.990 3.537; O 0.207 -3.861 -0.443; H -0.676 -3.973 -0.012; H 0.099 -3.058 -1.011; O -0.760 4.210 -0.962; H -0.877 3.238 -1.151; H -0.295 4.564 -1.734; O 3.211 2.920 -0.182; H 2.466 3.333 0.310; H 2.910 1.992 -0.322; O 3.902 -1.487 -1.480; H 3.332 -0.774 -1.105; H 3.310 -1.952 -2.112; O 1.653 -5.328 -2.220; H 1.051 -4.933 -1.541; H 1.076 -5.860 -2.789; O 0.000 0.613 4.400; H 0.868 0.606 4.830; H 0.164 0.968 3.485"}], "run_times": ["a search by a learned potential (OrbMol-v2, with a cheap continuum), with single points by B3LYP-D4 in C-PCM water in PySCF, 3 runs (3 to 17 atoms): 18 to 252 s each on 8 vCPUs (AMD EPYC).", "relaxation of the likeliest forms by B3LYP-D4 in C-PCM water, in PySCF, 7 runs (12 to 20 atoms): 271 to 776 s each on 8 vCPUs (AMD EPYC, Intel Xeon).", "a search by a learned potential (OrbMol-v2, with a cheap continuum), with single points and forces by B3LYP-D4 in C-PCM water in PySCF, 2 runs (18 to 20 atoms): 386 to 513 s each on 8 vCPUs (AMD EPYC).", "a search by a learned potential (OrbMol-v2, with a cheap continuum and a closed-shell stand-in for the centre), with single points by B3LYP-D4 in C-PCM water in PySCF, 2 runs (12 to 17 atoms): 153 to 252 s each on 8 vCPUs (AMD EPYC).", "a search by a learned potential (OrbMol-v2, with a cheap continuum and a closed-shell stand-in for the centre), with single points and forces by B3LYP-D4 in C-PCM water in PySCF, 2 runs (18 to 20 atoms): 311 to 508 s each on 8 vCPUs (Intel Xeon).", "relaxation of the likeliest forms by B3LYP-D4 in C-PCM water, in PySCF, 2 runs (3 to 9 atoms): 17 to 354 s each on 4 vCPUs (AMD EPYC).", "vibrations by B3LYP-D4 in C-PCM water, in PySCF, 4 runs (3 to 11 atoms): 5 to 215 s each on 4 vCPUs (AMD EPYC).", "def2-TZVPD single points in PySCF, in four functionals in SMD water, and in ωB97M-V also in C-PCM and a vacuum, 13 runs (1 to 17 atoms): 8 to 382 s each on 4 vCPUs (AMD EPYC, Intel Xeon).", "vibrations by B3LYP-D4 in C-PCM water, in PySCF (14 atoms): 171 s on 16 vCPUs (AMD EPYC).", "a search for forms with more bound waters by a learned potential (OrbMol-v2, with a cheap continuum), with single points by B3LYP-D4 in C-PCM water in PySCF, 2 runs (12 to 20 atoms): 35 to 139 s each on 8 vCPUs (AMD EPYC).", "a search of outer waters by a learned potential (OrbMol-v2, with a cheap continuum), 8 runs (37 to 56 atoms): 409 to 1,188 s each on 32 vCPUs (AMD EPYC, Intel Xeon).", "relaxation with outer waters by B3LYP-D4 in C-PCM water, in PySCF, 13 runs (37 to 56 atoms): 219 to 1,471 s each on 16 vCPUs (AMD EPYC, Intel Xeon).", "a search of outer waters by a learned potential (OrbMol-v2, with a cheap continuum), with a closed-shell stand-in for the centre, 5 runs (42 to 56 atoms): 520 to 1,548 s each on 32 vCPUs (AMD EPYC, Intel Xeon).", "def2-TZVPD single points in PySCF, in three functionals in SMD water, 4 runs (42 to 50 atoms): 636 to 1,048 s each on 16 vCPUs (AMD EPYC, Intel Xeon).", "def2-TZVPD single points in PySCF, in three functionals in SMD water (56 atoms): 661 s on 32 vCPUs (AMD EPYC).", "vibrations with outer waters by B3LYP-D4 in C-PCM water, in PySCF, 7 runs (37 to 56 atoms): 590 to 1,921 s each on 32 vCPUs (AMD EPYC, Intel Xeon).", "single point by B3LYP-D4 in C-PCM water, in PySCF (1 atoms): 10 s on 4 vCPUs (AMD EPYC).", "def2-TZVPD single points in PySCF, in three functionals in SMD water, 3 runs (37 atoms): 510 to 528 s each on 8 vCPUs (AMD EPYC).", "ωB97M-V/def2-QZVPPD single point in SMD water, in PySCF, 4 runs (1 to 14 atoms): 3 to 197 s each on 4 vCPUs (AMD EPYC)."]}